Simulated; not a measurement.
{"formula": "SrMnInBr5", "space_group": "C2/c", "property": "effective masses", "method": {"name": "r²SCAN+U+rVV10 without spin–orbit coupling or phonons, as the bare bands' conductivity masses, averaged over each edge's carriers at 300 K", "program": "The DFT code and BoltzTraP2 26.3.1"}, "notes": ["A carrier's mass is the harmonic mean over directions.", "The distance to the next band is the least at one k-point, among the states within 0.1 eV of the edge.", "Spin–orbit coupling on its heavy atoms can change the masses markedly.", "The moments are held in their order, which a real crystal may have lost at 300 K. Another order, even of nearly the same energy, can halve or double a heavy mass.", "These masses can depend strongly on the U, and with the same U two codes differed by a quarter in one of our tests. Real carriers in such a crystal may hop as small polarons, which are left out.", "Coordinates of k are in the reciprocal axes of the conventional cell.", "The remaining notes are on the crystal's structure and ground state.", "In our tests on five chlorides and bromides, the gap in r²SCAN with a U was up to 1.5 eV too narrow.", "r²SCAN+U+rVV10 can choose the wrong magnetic order, or give one to a crystal that really has none."], "caution": "Some of these results are doubtful; see the notes after them.", "structure": {"cell": {"a": 9.407, "b": 12.78, "c": 10.293, "beta": 112.19}, "sites": [["Sr", "4a", 0, 0, 0], ["Mn", "4e", 0, 0.3211, 0.25], ["In", "4e", 0, 0.6494, 0.25], ["Br", "4e", 0, 0.8894, 0.25], ["Br", "8f", 0.1381, 0.2086, 0.1345], ["Br", "8f", 0.1718, 0.4301, 0.4532]], "relaxed_in": "r²SCAN+U+rVV10 (U = 1.7 eV on Mn)", "starting_structure": "a calculated one from the Alexandria database"}, "values": {"electron_mass_mₑ": 1.8, "electron_masses_by_direction_mₑ": {"at 4° from [101]": 1.0, "at 10° from [10−1]": 2.1, "along b": 5.2}, "electron_density_of_states_mass_mₑ": 3.5, "effective_density_of_conduction_states_at_300_K_per_cm3": 1.6e+20, "conduction_bottom_at": "near k = (0.27, 0, −0.33)", "distance_to_the_next_conduction_band_of_its_spin_eV": 0.12, "hole_mass_mₑ": 4.8, "hole_masses_by_direction_mₑ": {"at 9° from [101]": 3.2, "along b": 3.6, "at 3° from [10−1]": 24}, "hole_density_of_states_mass_mₑ": 4.6, "effective_density_of_valence_states_at_300_K_per_cm3": 2.5e+20, "valence_top_at": "Γ", "distance_to_the_next_valence_band_of_its_spin_eV": 0.11}, "ground_state": {"method": "r²SCAN+U+rVV10", "program": "dft", "energy_above_hull_meV_per_atom": 89, "magnetic_order": "antiferromagnetic", "kind_of_order_is_decided_in_this_method": false}, "notes_on_the_results": {"notes": ["The remaining notes are on the crystal's structure and ground state.", "The magnetic order is undecided, since the lowest states are too close to rank with confidence.", "The gap depends on the order: in r²SCAN+U+rVV10 and on the same k-points, another state, with a net moment of 5.0 μB per formula unit, has a gap that is 0.06 eV narrower."], "on_the_method": {"known_error": "We have no test on magnets or on bands as narrow as its holes', whose masses depend strongly on the functional and the U, and whose real carriers often hop as small polarons."}}, "run_times": {"this_property": ["r²SCAN+U+rVV10 single point with band energies, 6 runs (16 atoms, 84 k-points, spin-polarised): from 24 s (bands at 1 k-point) to 4.7 min (bands at 320 k-points) on 16 vCPUs, summing to 14 min.", "BoltzTraP2, band interpolation and Boltzmann transport (16 atoms, 14 bands, 485 irreducible k-points): 4 s on 4 vCPUs (AMD EPYC).", "Together these used 3.8 vCPU-hours."]}}